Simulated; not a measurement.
{"series": "Rh(111) | about 3 O atoms per nm² | another conductor", "what_changes": "that conductor, and with it the match of the lattices", "about": "These values are gathered from the members' own records, and the series may have further members that aren't given here. A pair of members is compared in the methods that have both. The methods disagree on it if two put it in opposite orders, each by more than any stated margin, and it's otherwise too close to tell if one is within that margin. Signs are counted likewise. A percentage is null where the mean size is within the margin. Agreement between methods doesn't show that they're right.", "quantities": [{"quantity": "the specific resistance at 300 K, in fΩ m²", "methods_and_checks": ["Landauer transmission at zero bias between perfect leads, by plane-wave DFT, with every method on one structure. The value is 1/G − (1/G₁ + 1/G₂)/2, where G₁ and G₂ are the ballistic conductances of the two leads alone. A join with foreign atoms is in the lowest form that was found with the conductors' faces free to rearrange, and not as a process would leave it. Leads of one conductor are aligned or twinned, so their clean join has no ordinary grain boundary and little or no resistance, whereas two conductors' has its own. Its values can differ twofold between nearly tied forms, or between repeats. This method missed its lab check. On sharp joins of 27 pairs of elemental metals, the main method differed from the resistances measured in cold, mostly sputtered multilayers by a factor of 1.8 on average, with 16 too high, and several off by over threefold. A magnet counted by a quarter of the sum of its two spins' resistances. Without the 4 pairs that mix most in those samples the mean factor was 1.6. Where two pairs' measurements differ by over 75%, it ordered them rightly 83% of the time. Through a layer of h-BN it was many orders of magnitude under the one measurement, whose transferred sheet may not have been in clean contact. We found no usable measurement for a conducting liner, a residue or a compound's join."], "members": [{"member": "Rh(111)", "note": "It has 3.6 per nm². From the bottom up, the repeat's layers of atoms around the O are 9 Rh / 9 Rh / 8 Rh + 2 O (over 0.8 Å) / 9 Rh / 9 Rh, with 2.2, 2.2, 2.2 and 2.2 Å between their mean heights. The plane there that the fewest bonds between the leads' atoms cross has 85% as many as in the lower crystal, counting a bond as fading from 2.77 to 3.09 Å. r²SCAN's resistance is with spin, and with moments of up to 0.3 μB at or near the join. Without spin the same structure has 0.184 fΩ m² (within 1%). PBEsol and LDA lost those moments, which may be an artefact of r²SCAN, so the value without spin is the one to compare across methods. In PBEsol and LDA: some or all of the moments that the run started with faded. The largest moment between the leads is 0.3 μB in r²SCAN, 0.0 μB in PBEsol and 0.0 μB in LDA. Other forms, in r²SCAN: 0.166 (0.06 J/m² higher) and 0.166 (0.06 J/m² higher).", "r²SCAN": 0.183, "PBEsol": 0.18, "LDA": 0.179}, {"member": "Ru(0001)", "note": "It has 3.5 per nm². 9:9 cells of Ru:Rh, with their closest rows 0° apart and strains of up to 0.3%. From the bottom up, the repeat's layers of atoms around the O are 9 Ru / 9 Ru / 1 O / 8 Rh / 1 O / 9 Rh / 9 Rh, with 2.1, 1.1, 1.1, 1.2, 1.0 and 2.2 Å between their mean heights. The plane there that the fewest bonds between the leads' atoms cross has 89% as many as in the lower crystal, counting a bond as fading from 2.77 to 3.09 Å. Other forms, in r²SCAN: 0.388 (0.00 J/m² higher, and with moments of up to 0.2 μB) and 0.418 (0.02 J/m² higher).", "r²SCAN": 0.423, "PBEsol": 0.416, "LAK": 0.437}], "agreement": {"margin": 0.02, "all methods": {"on_each_member's_sign": {"agree": 2, "disagree": 0}, "on_each_pair's_order": {"agree": 1, "disagree": 0}}, "PBEsol against r²SCAN": {"on_each_member's_sign": {"agree": 2, "disagree": 0}, "on_each_pair's_order": {"agree": 1, "disagree": 0}, "mean_difference": -0.005, "mean_absolute_difference_as_percent_of_the_mean_size": 1.7, "mean_absolute_difference_in_changes_between_members_as_percent_of_their_mean_size": 1.7}}}, {"quantity": "the least work of separation that was found, with the foreign atoms free to take either face, in J/m²", "methods_and_checks": ["Plane-wave DFT, at 0 K, with the other methods as single points. A join with foreign atoms is in the lowest form that was found with the conductors' faces free to rearrange, and not as a process would leave it. Leads of one conductor are aligned or twinned, so their clean join has no ordinary grain boundary and little or no resistance, whereas two conductors' has its own. Its values can differ twofold between nearly tied forms, or between repeats. The work of separation is the least that was found for a cut at the join, with the foreign atoms free to take any place on either face, so a fast crack may need more. The leads' atoms only relax after each such move, though that can rebuild a face. None comes from or goes to the bulk on parting, so the faces keep any vacancies of the join. Works of adhesion missed our lab check, on 12 similar pairs, nearly all with Cu. Clean cells at 0 K differed from the measurements, most of which were made hot, by 99% of their size on average (10 too high)."], "members": [{"member": "Rh(111)", "note": "It has 3.6 per nm². From the bottom up, the repeat's layers of atoms around the O are 9 Rh / 9 Rh / 8 Rh + 2 O (over 0.8 Å) / 9 Rh / 9 Rh, with 2.2, 2.2, 2.2 and 2.2 Å between their mean heights. The plane there that the fewest bonds between the leads' atoms cross has 85% as many as in the lower crystal, counting a bond as fading from 2.77 to 3.09 Å.", "r²SCAN": 3.31, "PBEsol": 3.58, "RPBE": 2.45}, {"member": "Ru(0001)", "note": "It has 3.5 per nm². 9:9 cells of Ru:Rh, with their closest rows 0° apart and strains of up to 0.3%. From the bottom up, the repeat's layers of atoms around the O are 9 Ru / 9 Ru / 1 O / 8 Rh / 1 O / 9 Rh / 9 Rh, with 2.1, 1.1, 1.1, 1.2, 1.0 and 2.2 Å between their mean heights. The plane there that the fewest bonds between the leads' atoms cross has 89% as many as in the lower crystal, counting a bond as fading from 2.77 to 3.09 Å. On parting, 1 Rh of the leads moved by over 1 Å (up to 2.8), and the work includes whatever that rebuilding gains.", "r²SCAN": 3.31, "PBEsol": 3.61, "RPBE": 2.46}], "agreement": {"margin": 0.05, "all methods": {"on_each_member's_sign": {"agree": 2, "disagree": 0}, "on_each_pair's_order": {"agree": 0, "disagree": 0, "too_close_to_tell": 1}}, "PBEsol against r²SCAN": {"on_each_member's_sign": {"agree": 2, "disagree": 0}, "on_each_pair's_order": {"agree": 0, "disagree": 0, "too_close_to_tell": 1}, "mean_difference": 0.285, "mean_absolute_difference_as_percent_of_the_mean_size": 8.6, "mean_absolute_difference_in_changes_between_members_as_percent_of_their_mean_size": null}, "RPBE against r²SCAN": {"on_each_member's_sign": {"agree": 2, "disagree": 0}, "on_each_pair's_order": {"agree": 0, "disagree": 0, "too_close_to_tell": 1}, "mean_difference": -0.855, "mean_absolute_difference_as_percent_of_the_mean_size": 25.8, "mean_absolute_difference_in_changes_between_members_as_percent_of_their_mean_size": null}}}]}